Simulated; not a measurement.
{"formula": "SrMoF5", "space_group": "C2/c", "property": "electric field gradients and quadrupole couplings", "method": {"name": "r²SCAN+U (U = 2.7 eV on Mo)", "program": "dft", "known_error": "In our tests on 74 crystals, none a known magnet or with a U, 83 quadrupole couplings lay typically 10% from the measured ones, but small ones can be far off, and in four salts with nearly degenerate d orbitals Fe's Mössbauer splittings were mostly 1.6 to 3 times too large."}, "notes": ["The gradients are for atoms at rest. Vzz is the tensor's principal value of largest size. A coupling is the size of eQVzz/h, for the isotope's tabulated quadrupole moment Q (Stone, IAEA, INDC(NDS)-0833, 2021). A site's number counts its element's sites in the structure's order.", "The gradients are those of the magnetic state, whose order, uneven filling of the orbitals or slight distortion can give a site a gradient or an asymmetry that the structure's symmetry forbids. Where it makes a site's atoms differ, the largest is given. An NQR line leaves out the hyperfine field of that order, which would split it.", "The remaining notes are on the crystal's structure and ground state.", "The gap in r²SCAN+U may be too narrow, but a U on Mo or W can also open a gap in a crystal that is really a metal.", "r²SCAN+U can choose the wrong magnetic order, or give one to a crystal that really has none."], "caution": "Some of these results are doubtful; see the notes after them.", "values": {"sites": {"Sr": {"Vzz_1e21_V_per_m2": -6.47, "asymmetry": 0.42, "isotope": "87Sr", "quadrupole_coupling_size_MHz": 47.7, "highest_NQR_line_MHz": 7.83}, "Mo": {"Vzz_1e21_V_per_m2": -8.52, "asymmetry": 0.88, "Vzz_axis": "at 13° to its shortest bond (to F)", "isotope": "95Mo", "quadrupole_coupling_size_MHz": 4.53, "highest_NQR_line_MHz": 1.22}, "F1": {"Vzz_1e21_V_per_m2": 7.69, "asymmetry": 0.99}, "F2": {"Vzz_1e21_V_per_m2": 6.98, "asymmetry": 0.38}, "F3": {"Vzz_1e21_V_per_m2": 7.55, "asymmetry": 0.49}}}, "structure": {"cell": {"a": 6.599, "b": 9.137, "c": 8.836, "beta": 125.57}, "sites": [["Sr", "4e", 0, 0.1348, 0.25], ["Mo", "4c", 0.25, 0.25, 0], ["F", "4e", 0, 0.86, 0.25], ["F", "8f", -0.0503, 0.3067, 0.0043], ["F", "8f", 0.235, 0.0666, 0.1233]], "relaxed_in": "r²SCAN+U (U = 2.7 eV on Mo)", "starting_structure": "a calculated one from the Alexandria database"}, "ground_state": {"method": "r²SCAN+U", "program": "dft", "energy_above_hull_meV_per_atom": 51, "magnetic_order": "antiferromagnetic"}, "notes_on_the_results": {"notes": ["By Löwdin's projections, Mo's d orbitals hold 4.09 electrons, and dxy + dx²−y² − (dxz + dyz)/2 − dz² is −0.01, with z along the axis of Vzz. These counts move charge from anions to cations, so they compare only between sites with like neighbours, and to about 0.03 electron. A positive imbalance makes Vzz more positive, but uneven p orbitals, which aren't counted, often outweigh it.", "Where the asymmetry is near 1, Vzz's sign and axis say little.", "The remaining notes are on the crystal's structure and ground state.", "The crystal's relaxation moved far from the starting structure.", "Started from a learned potential's guess instead, DFT relaxes the crystal into another form, with space group C2/c and 13.50 Å³ per atom, which is 31 meV per atom lower, and which the energy above the hull doesn't count.", "Another structure of this formula, one built by analogy in space group C2/c too but with its atoms arranged differently, lies 26 meV per atom below the crystal."]}, "run_times": {"this_property": ["r²SCAN+U single point with electric field gradients (14 atoms, 192 k-points, spin-polarised): 29 s on 16 vCPUs (AMD EPYC).", "r²SCAN+U single point (14 atoms, 192 k-points, spin-polarised): 32 s on 16 vCPUs (AMD EPYC).", "Together these used 16 vCPU-minutes."]}}